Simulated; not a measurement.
{"formula": "YGaF6", "space_group": "Fm-3m", "property": "effective masses", "method": {"name": "r²SCAN without spin–orbit coupling or phonons, as the bare bands' conductivity masses, averaged over each edge's carriers at 300 K", "program": "The DFT code and BoltzTraP2 26.3.1", "known_error": "We have no test on bands as narrow as its holes', whose masses depend strongly on the functional, and whose real carriers often hop as small polarons, while in our tests the electrons' masses of 12 semiconductors were 8% off HSE06's."}, "notes": ["The distance to the next band is the least at one k-point, among the states within 0.1 eV of the edge.", "The remaining notes are on the crystal's structure and ground state.", "The gap of a halide in r²SCAN is typically 25 to 35% too narrow, by our tests."], "structure": {"cell": {"a": 8.111}, "sites": [["Y", "4a", 0, 0, 0], ["Ga", "4b", 0.5, 0.5, 0.5], ["F", "24e", 0.2675, 0, 0]], "relaxed_in": "r²SCAN", "starting_structure": "a calculated one from the Alexandria database"}, "values": {"electron_mass_mₑ": 0.62, "electron_density_of_states_mass_mₑ": 0.61, "effective_density_of_conduction_states_at_300_K_per_cm3": 1.2e+19, "conduction_bottom_at": "Γ", "distance_to_the_next_conduction_band_eV": 1.56, "hole_mass_mₑ": 4.5, "hole_density_of_states_mass_mₑ": 19, "effective_density_of_valence_states_at_300_K_per_cm3": 2.1e+21, "valence_top_at": "Γ", "distance_to_the_next_valence_band_eV": 0.0}, "ground_state": {"method": "r²SCAN", "program": "dft", "energy_above_hull_meV_per_atom": 43, "magnetic_order": "none"}, "notes_on_the_results": {"notes": ["Three bands meet at the valence top."]}, "run_times": {"this_property": ["r²SCAN single point with band energies, 5 runs (8 atoms, 4×4×4 k-mesh): from 5 s (bands at 20 k-points) to 9 s (bands at 106 k-points) on 4 vCPUs (AMD EPYC), summing to 33 s.", "r²SCAN single point with band energies, 2 runs (8 atoms, 4×4×4 k-mesh, bands at 320 k-points): 5 to 9 s each on 16 vCPUs (AMD EPYC).", "BoltzTraP2, band interpolation and Boltzmann transport (8 atoms, 5 bands, 217 irreducible k-points): 13 s on 4 vCPUs (AMD EPYC).", "Together these used 6.8 vCPU-minutes."]}}